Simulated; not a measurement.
{"material": "amorphous Hf₀.₈Ca₀.₂O₁.₈ on 4H-SiC", "family": "amorphous insulators on GaN and silicon carbide", "design": {"channel": "4H-SiC", "host": "Hf", "guest": "Ca", "share": 0.2, "nitrogen": 0}, "what": "one cell of amorphous Hf₀.₈Ca₀.₂O₁.₈", "formula": "Ca7Hf28O63", "method": "Quenched from the melt with the learned potential PET-MAD, which also gave the vibrations, and relaxed with its cell in r²SCAN (our DFT code). The gap with vibrations is from one snapshot, so its difference from the gap at rest is noisy. A gap is at Γ. It passes over one filled level for every 20 anions, and up to as many empty ones that are spread over fewer than ten atoms. The optical permittivity is from r²SCAN in VASP.", "check_against_measurements": {"summary": "Barriers for holes were compared with 18 photoemission values from three groups, mostly of simple oxides on GaN. A change of insulator within one group's values was 0.63 eV off, against 1.03 eV for predicting no change, but among the metal oxides alone it was hardly better than predicting no change. Barriers for electrons failed the same check (1.6 eV off, no better than no change), and oxynitrides, the interface's own dipole and the other properties are unchecked.", "properties": {"barrier for holes": {"bar": "missed, with an error in a change of 0.63 eV, where 0.5 was allowed and predicting no change gives 1.03", "least_change_taken_as_resolved": "0.65 eV"}}, "failed": {"barrier for electrons": "an error in a change of 1.63 eV, against a bar of 0.50 and 1.60 for predicting no change"}}, "known_limit": "Against 12 measured cases on GaN and SiC, ten of this method's conduction edges were within about 0.8 eV, as often high as low. MgO's was about 3 eV too low, and that of an oxide of Al and Ti 1.5 eV too high. So a change in the barrier for electrons between insulators was no better than predicting none.", "caveats": ["By our own rule, a cell is partly crystallised if its cations' strongest Bragg peak is over half a perfect crystal's. Glassy ones have 0.15 to 0.4 of it, and some lie between.", "The hybrid's gaps of these glasses can miss those of real films by about 2 eV either way. Silica's is 9.9 eV against a measured 8.9 (Afanas'ev and Stesmans, 2000), and MgO's barriers on GaN are 2.3 eV for holes and 0.1 for electrons, against a measured 1.2 and 2.8 (Supardan and colleagues, 2019)."], "quench_ps": 13.8, "partly_crystallised": false, "density_g_cm3": 8.03, "optical_permittivity_zz": 4.016, "gap_ev": {"r2scan": 4.52, "hse06": 5.621, "dielectric_dependent_pbe0": 6.376, "dielectric_dependent_pbe0_with_vibrations": 6.034}, "cations": {"Ca": {"anions_around": 6.429, "median_bond_angstrom": 2.417}, "Hf": {"anions_around": 6.321, "median_bond_angstrom": 2.093}}, "largest_force_left_ev_angstrom": 0.03, "structure_from_learned_potential": {"lattice_angstrom": [[10.912, 0.0, 0.0], [0.0, 10.912, 0.0], [0.0, 0.0, 10.912]], "sites_fractional": [["Ca", 0.582, 0.4278, 0.2335], ["Hf", 0.7422, 0.8323, 0.7524], ["Ca", 0.0262, 0.6057, 0.8433], ["Hf", 0.9999, 0.936, 0.8674], ["Hf", 0.3643, 0.5627, 0.5363], ["O", 0.5129, 0.1945, 0.2163], ["O", 0.5794, 0.9751, 0.3065], ["Hf", 0.5785, 0.035, 0.1361], ["O", 0.2105, 0.1817, 0.0167], ["O", 0.7511, 0.2545, 0.6056], ["O", 0.863, 0.4927, 0.8861], ["O", 0.2637, 0.2064, 0.283], ["O", 0.1832, 0.1841, 0.7647], ["Hf", 0.1926, 0.0489, 0.6162], ["O", 0.3224, 0.6782, 0.385], ["O", 0.8001, 0.0094, 0.8311], ["O", 0.4575, 0.3774, 0.0561], ["O", 0.3837, 0.7364, 0.6178], ["Hf", 0.4693, 0.8997, 0.5898], ["O", 0.1557, 0.9043, 0.961], ["Hf", 0.8009, 0.1771, 0.9465], ["O", 0.313, 0.9437, 0.7108], ["Ca", 0.3099, 0.043, 0.8923], ["O", 0.0716, 0.897, 0.2583], ["Hf", 0.8324, 0.4535, 0.0733], ["O", 0.9753, 0.0836, 0.9744], ["Hf", 0.306, 0.4773, 0.948], ["Hf", 0.5189, 0.6902, 0.9917], ["O", 0.8652, 0.8545, 0.1463], ["O", 0.1924, 0.4539, 0.5418], ["O", 0.5517, 0.5668, 0.5338], ["O", 0.9107, 0.2563, 0.8037], ["O", 0.8005, 0.7155, 0.6305], ["O", 0.9913, 0.3293, 0.4466], ["O", 0.4211, 0.3769, 0.6015], ["Hf", 0.807, 0.2944, 0.4034], ["Hf", 0.6015, 0.3962, 0.573], ["O", 0.6044, 0.832, 0.0953], ["O", 0.6358, 0.194, 0.8374], ["O", 0.5766, 0.066, 0.5424], ["Hf", 0.0741, 0.2487, 0.9198], ["O", 0.2417, 0.4202, 0.1106], ["O", 0.9416, 0.3031, 0.0424], ["O", 0.5842, 0.9319, 0.734], ["Hf", 0.3536, 0.2347, 0.1233], ["Hf", 0.2768, 0.7394, 0.7741], ["Hf", 0.8438, 0.4088, 0.7227], ["Hf", 0.0095, 0.5266, 0.4772], ["O", 0.7935, 0.3821, 0.2445], ["O", 0.6573, 0.4321, 0.7501], ["Hf", 0.7209, 0.9655, 0.4268], ["O", 0.1053, 0.7699, 0.7394], ["O", 0.9086, 0.6246, 0.1089], ["O", 0.674, 0.582, 0.0633], ["O", 0.4381, 0.0863, 0.0316], ["O", 0.8303, 0.8241, 0.3885], ["Hf", 0.5596, 0.3659, 0.8944], ["Hf", 0.721, 0.6533, 0.4572], ["O", 0.2452, 0.215, 0.5421], ["O", 0.6155, 0.3124, 0.4115], ["O", 0.0388, 0.001, 0.7087], ["O", 0.3836, 0.8064, 0.9264], ["O", 0.4747, 0.5444, 0.8919], ["O", 0.7451, 0.0854, 0.0931], ["Ca", 0.9738, 0.8389, 0.5693], ["Hf", 0.2618, 0.5514, 0.244], ["Hf", 0.2103, 0.8498, 0.37], ["O", 0.2147, 0.6428, 0.9367], ["O", 0.3805, 0.328, 0.8388], ["O", 0.9819, 0.5105, 0.6601], ["O", 0.8176, 0.1139, 0.362], ["O", 0.6267, 0.6206, 0.3104], ["O", 0.7954, 0.966, 0.6006], ["O", 0.0791, 0.7115, 0.4356], ["O", 0.1114, 0.9628, 0.4826], ["O", 0.2927, 0.5539, 0.721], ["O", 0.7806, 0.4694, 0.5265], ["Hf", 0.2473, 0.7907, 0.0719], ["Ca", 0.4995, 0.7762, 0.2893], ["Ca", 0.9402, 0.0435, 0.1905], ["Hf", 0.9646, 0.7393, 0.2604], ["O", 0.3496, 0.4349, 0.3614], ["O", 0.6582, 0.7364, 0.8788], ["O", 0.3862, 0.6428, 0.1222], ["O", 0.8881, 0.7868, 0.8833], ["O", 0.3211, 0.8764, 0.2144], ["O", 0.8835, 0.6022, 0.3671], ["Hf", 0.7781, 0.7419, 0.0366], ["Ca", 0.4468, 0.1512, 0.4019], ["O", 0.6011, 0.8149, 0.4883], ["Hf", 0.1849, 0.3234, 0.3982], ["O", 0.11, 0.4786, 0.3188], ["Hf", 0.6921, 0.0967, 0.6878], ["Hf", 0.2582, 0.3481, 0.6956], ["O", 0.3454, 0.9619, 0.4655], ["O", 0.1509, 0.4074, 0.8562], ["O", 0.7025, 0.3321, 0.0088], ["O", 0.1431, 0.6876, 0.1865]]}, "structure_after_r2scan": {"lattice_angstrom": [[10.901, 0.157, 0.151], [0.157, 10.652, -0.056], [0.151, -0.056, 11.2]], "sites_fractional": [["Ca", 0.5793, 0.4203, 0.2357], ["Hf", 0.7418, 0.8278, 0.7583], ["Ca", 0.0331, 0.5976, 0.8408], ["Hf", 0.0125, 0.9225, 0.8578], ["Hf", 0.3635, 0.5646, 0.5355], ["O", 0.51, 0.203, 0.2168], ["O", 0.5786, 0.9829, 0.3084], ["Hf", 0.5807, 0.0358, 0.1395], ["O", 0.2151, 0.1882, 0.0106], ["O", 0.7513, 0.2542, 0.6068], ["O", 0.8612, 0.496, 0.8854], ["O", 0.2579, 0.2002, 0.2844], ["O", 0.1869, 0.1826, 0.7621], ["Hf", 0.1954, 0.0485, 0.6155], ["O", 0.3205, 0.682, 0.3894], ["O", 0.799, 0.0058, 0.8205], ["O", 0.4533, 0.3697, 0.0478], ["O", 0.388, 0.7324, 0.625], ["Hf", 0.4677, 0.899, 0.591], ["O", 0.162, 0.906, 0.9596], ["Hf", 0.8006, 0.1696, 0.9362], ["O", 0.3135, 0.9422, 0.7147], ["Ca", 0.3264, 0.046, 0.8901], ["O", 0.0617, 0.9016, 0.2625], ["Hf", 0.8308, 0.448, 0.0706], ["O", 0.9761, 0.0763, 0.9624], ["Hf", 0.3024, 0.4687, 0.9526], ["Hf", 0.5208, 0.6885, 0.9977], ["O", 0.8613, 0.853, 0.1495], ["O", 0.1941, 0.459, 0.5413], ["O", 0.5514, 0.5678, 0.5289], ["O", 0.9107, 0.2564, 0.802], ["O", 0.8003, 0.7163, 0.6282], ["O", 0.994, 0.3288, 0.4435], ["O", 0.4229, 0.3774, 0.5982], ["Hf", 0.8109, 0.2989, 0.3985], ["Hf", 0.6042, 0.3964, 0.5745], ["O", 0.6038, 0.8348, 0.0995], ["O", 0.632, 0.1903, 0.8361], ["O", 0.5694, 0.071, 0.5465], ["Hf", 0.0751, 0.2411, 0.9134], ["O", 0.2429, 0.4219, 0.1175], ["O", 0.9422, 0.2972, 0.0367], ["O", 0.5831, 0.9268, 0.7303], ["Hf", 0.3483, 0.2327, 0.1282], ["Hf", 0.284, 0.7384, 0.7836], ["Hf", 0.8424, 0.4113, 0.7255], ["Hf", 0.0088, 0.5315, 0.4807], ["O", 0.7942, 0.3748, 0.239], ["O", 0.6534, 0.4363, 0.7486], ["Hf", 0.7177, 0.9706, 0.4256], ["O", 0.1106, 0.7717, 0.7517], ["O", 0.908, 0.6186, 0.1105], ["O", 0.6723, 0.5802, 0.0642], ["O", 0.4356, 0.0774, 0.0434], ["O", 0.8262, 0.8224, 0.3877], ["Hf", 0.5597, 0.3656, 0.8917], ["Hf", 0.7192, 0.6533, 0.4537], ["O", 0.2484, 0.2172, 0.544], ["O", 0.6212, 0.3128, 0.4135], ["O", 0.0392, 0.0011, 0.705], ["O", 0.387, 0.8086, 0.9314], ["O", 0.4671, 0.5474, 0.8957], ["O", 0.7444, 0.0835, 0.0839], ["Ca", 0.9671, 0.8514, 0.5634], ["Hf", 0.2654, 0.5526, 0.2495], ["Hf", 0.2025, 0.856, 0.3691], ["O", 0.2179, 0.6425, 0.9428], ["O", 0.3837, 0.326, 0.8313], ["O", 0.9829, 0.5063, 0.6608], ["O", 0.8183, 0.1139, 0.3577], ["O", 0.6296, 0.6187, 0.3112], ["O", 0.7926, 0.9698, 0.5919], ["O", 0.0742, 0.7162, 0.4362], ["O", 0.1078, 0.9737, 0.482], ["O", 0.2867, 0.5528, 0.7212], ["O", 0.7826, 0.4701, 0.5251], ["Hf", 0.2488, 0.7948, 0.076], ["Ca", 0.4978, 0.7797, 0.2907], ["Ca", 0.9364, 0.0472, 0.1794], ["Hf", 0.9614, 0.7376, 0.2597], ["O", 0.3553, 0.4293, 0.3581], ["O", 0.6602, 0.737, 0.8861], ["O", 0.3888, 0.649, 0.1301], ["O", 0.8906, 0.7838, 0.8864], ["O", 0.3141, 0.8827, 0.2186], ["O", 0.8858, 0.5967, 0.3655], ["Hf", 0.781, 0.7407, 0.0378], ["Ca", 0.4478, 0.1595, 0.4036], ["O", 0.5979, 0.8168, 0.4824], ["Hf", 0.1844, 0.321, 0.4027], ["O", 0.1154, 0.4829, 0.3271], ["Hf", 0.6879, 0.0963, 0.6835], ["Hf", 0.2605, 0.3524, 0.6954], ["O", 0.3411, 0.9625, 0.4748], ["O", 0.1499, 0.4071, 0.8605], ["O", 0.703, 0.3313, 0.0007], ["O", 0.1437, 0.6897, 0.1884]]}, "run_times": ["r²SCAN and HSE06 on the channel's crystal in our DFT code (8 atoms): 8 s on 16 vCPUs (Intel Xeon).", "melt, quench and vibrations of the glass with PET-MAD, 6 runs (98 atoms): 2,226 to 2,984 s each on 4 vCPUs (AMD EPYC).", "r²SCAN relaxation of the glass in our DFT code, 6 runs (98 atoms): 132 to 1,008 s each on 16 vCPUs (AMD EPYC, Intel Xeon).", "levels of the glass in our DFT code, once with HSE06 and twice with dielectric-dependent PBE0, 6 runs (98 atoms): 414 to 530 s each on 16 vCPUs (AMD EPYC).", "melt and quench of the insulator on the channel with PET-MAD, 10 runs (278 atoms): 1,299 to 1,849 s each on 16 vCPUs (AMD EPYC).", "r²SCAN relaxation of the stack in our DFT code, 10 runs (374 atoms): 225 to 592 s each on 16 vCPUs (AMD EPYC, Intel Xeon)."]}